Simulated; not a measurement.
{"formula": "C4H7LiO2", "space_group": "P2_1/c", "property": "dielectric response", "method": {"name": "r²SCAN perturbation theory for the field, and r²SCAN+rVV10 finite displacements for the vibrations, at 0 K", "program": "dft"}, "notes": ["Harmonic stretches of bonds to H lie several per cent above the real ones.", "Any group that turns in the real crystal, and would add to the static permittivity, is held here in one orientation.", "The indices and the reflectance, at normal incidence, hold well below the gap and above the vibrations, and the polarisability is by Clausius and Mossotti's relation. A single permittivity is a mean over directions, and the single index and the reflectance follow from the mean electronic permittivity. The principal indices are listed lowest first, and the birefringence is their spread.", "Tensors have x along a and y in the plane of a and b, and a Born tensor is that of the atom at its site's listed position, with a row for each direction of the field. An element's sites are numbered in the structure's order.", "The listed frequencies are harmonic, at Γ and transverse, with each degenerate set given once. Stability away from Γ wasn't calculated.", "The remaining notes are on the crystal's structure and ground state.", "The gap in r²SCAN+rVV10 is typically 20 to 30% too narrow, by our tests."], "caution": "Some of these results are doubtful; see the notes after them.", "values": {"static_permittivity": 3.02, "electronic_permittivity": 2.29, "ionic_permittivity": 0.74, "refractive_index": 1.51, "principal_refractive_indices": [1.463, 1.525, 1.547], "birefringence": 0.084, "reflectance_below_the_gap": 0.042, "electronic_polarisability_Å3_per_formula_unit": 8.71, "static_permittivity_tensor": [[2.75, 0, -0.03], [0, 3.24, 0], [-0.03, 0, 3.09]], "electronic_permittivity_tensor": [[2.29, 0, -0.12], [0, 2.32, 0], [-0.12, 0, 2.25]], "born_charges_e": [{"site": "Li", "mean": 1.08, "tensor": [[0.99, 0.06, -0.02], [-0.15, 1.15, -0.01], [0, -0.14, 1.09]]}, {"site": "H1", "mean": 0.07, "tensor": [[0.01, 0.03, -0.05], [0.01, 0.13, 0.02], [0, -0.03, 0.06]]}, {"site": "H2", "mean": 0.0, "tensor": [[-0.01, -0.04, -0.02], [-0.1, -0.02, -0.13], [0.02, -0.1, 0.04]]}, {"site": "H3", "mean": -0.03, "tensor": [[0, -0.04, -0.02], [-0.07, -0.09, -0.12], [-0.02, -0.11, 0]]}, {"site": "H4", "mean": -0.05, "tensor": [[-0.02, -0.08, -0.06], [-0.07, -0.01, -0.12], [-0.04, -0.08, -0.13]]}, {"site": "H5", "mean": -0.03, "tensor": [[0.01, 0, -0.03], [0.04, 0.04, 0.12], [-0.1, 0.11, -0.12]]}, {"site": "H6", "mean": -0.02, "tensor": [[0.04, -0.14, -0.07], [-0.08, -0.09, -0.14], [0, -0.09, -0.03]]}, {"site": "H7", "mean": -0.02, "tensor": [[-0.13, -0.11, 0.09], [-0.06, 0, -0.02], [0.09, 0.01, 0.06]]}, {"site": "C1", "mean": 1.64, "tensor": [[1.18, -0.25, -0.82], [-0.18, 2.29, -0.59], [-0.82, -0.63, 1.45]]}, {"site": "C2", "mean": -0.11, "tensor": [[-0.12, -0.18, 0.3], [-0.12, -0.06, 0.2], [0.19, 0.19, -0.15]]}, {"site": "C3", "mean": 0.16, "tensor": [[0.19, 0.05, -0.04], [0, 0.09, 0.02], [0, -0.05, 0.21]]}, {"site": "C4", "mean": 0.06, "tensor": [[0.02, 0, 0.07], [-0.02, 0.08, 0.01], [0.07, -0.01, 0.08]]}, {"site": "O1", "mean": -1.4, "tensor": [[-1.2, 0.18, 0.55], [0.39, -1.39, -0.6], [0.59, -0.41, -1.59]]}, {"site": "O2", "mean": -1.34, "tensor": [[-0.95, -0.24, 0.12], [-0.51, -2.11, -0.13], [0.02, -0.41, -0.96]]}], "infrared_active_frequencies_cm-1": [55, 62, 65, 77, 93, 114, 123, 135, 142, 165, 167, 199, 207, 221, 269, 281, 282, 338, 351, 389, 405, 427, 446, 490, 514, 544, 551, 621, 623, 721, 723, 754, 755, 878, 882, 904, 908, 966, 968, 1052, 1053, 1109, 1110, 1119, 1121, 1244, 1247, 1279, 1283, 1312, 1320, 1365, 1368, 1387, 1388, 1434, 1436, 1445, 1456, 1473, 1476, 1483, 1489, 1493, 1499, 1570, 1592, 2997, 2997, 3007, 3007, 3013, 3013, 3044, 3044, 3073, 3076, 3082, 3085, 3093, 3095], "permittivity_that_each_adds": [0.04, 0.02, 0.02, 0.03, 0.0, 0.01, 0.02, 0.0, 0.0, 0.01, 0.03, 0.02, 0.0, 0.0, 0.01, 0.0, 0.0, 0.0, 0.02, 0.0, 0.15, 0.02, 0.01, 0.1, 0.04, 0.0, 0.04, 0.01, 0.02, 0.01, 0.0, 0.01, 0.0, 0.0, 0.0, 0.0, 0.0, 0.0, 0.0, 0.0, 0.0, 0.0, 0.0, 0.0, 0.0, 0.0, 0.0, 0.0, 0.0, 0.0, 0.0, 0.0, 0.0, 0.0, 0.0, 0.01, 0.01, 0.02, 0.0, 0.0, 0.0, 0.0, 0.0, 0.0, 0.0, 0.01, 0.03, 0.0, 0.0, 0.0, 0.0, 0.0, 0.0, 0.0, 0.0, 0.0, 0.0, 0.0, 0.0, 0.0, 0.0], "other_optical_frequencies_cm-1": [43, 65, 70, 81, 82, 92, 98, 112, 141, 146, 151, 160, 176, 178, 187, 210, 249, 263, 266, 267, 343, 347, 376, 388, 444, 451, 465, 522, 560, 560, 628, 633, 723, 726, 758, 759, 881, 881, 906, 911, 964, 968, 1051, 1051, 1111, 1111, 1121, 1125, 1244, 1250, 1277, 1280, 1315, 1321, 1362, 1364, 1387, 1398, 1434, 1435, 1447, 1454, 1470, 1478, 1485, 1487, 1490, 1494, 1558, 1592, 2997, 2998, 3005, 3008, 3012, 3012, 3044, 3044, 3075, 3076, 3083, 3086, 3092, 3093], "highest_polar_longitudinal_frequency_cm-1": 3095}, "structure": {"cell": {"a": 11.589, "b": 4.889, "c": 8.596, "beta": 93.14}, "sites": [["Li", "4e", 0.0013, 0.0983, 0.1442], ["H", "4e", 0.1632, 0.139, 0.3812], ["H", "4e", 0.2428, 0.2297, 0.5506], ["H", "4e", 0.272, 0.7019, 0.363], ["H", "4e", 0.3504, 0.7248, 0.038], ["H", "4e", 0.3537, 0.1225, 0.2408], ["H", "4e", 0.4304, 0.2017, 0.4178], ["H", "4e", 0.4667, 0.5934, 0.8126], ["C", "4e", 0.1207, 0.5891, 0.0781], ["C", "4e", 0.2097, 0.0528, 0.4847], ["C", "4e", 0.3075, 0.6301, 0.9348], ["C", "4e", 0.3947, 0.0332, 0.3466], ["O", "4e", 0.0714, 0.048, 0.6805], ["O", "4e", 0.0971, 0.6639, 0.5486]], "relaxed_in": "r²SCAN+rVV10", "starting_structure": "a measured one from the Crystallography Open Database"}, "ground_state": {"method": "r²SCAN+rVV10", "program": "dft", "energy_above_hull_meV_per_atom": 56, "magnetic_order": "none"}, "notes_on_the_results": {"notes": ["Light that passes straight through the layers has indices of 1.501 and 1.525, which differ by 0.023.", "For a field straight across the layers the static permittivity is 2.75. Of the 0.74 that the ions add to the mean permittivity, 0.15 comes from the vibration at 405 cm⁻¹ (kinetic energy 75% Li and 13% O) and 0.10 from that at 490 cm⁻¹ (71% Li, 15% O and 10% C). The polar vibrations' mean frequency, weighted by what each adds and taken over inverse squares, is 148 cm⁻¹.", "The lowest optical vibration's kinetic energy is 47% C and 36% O, and the highest one's 91% H.", "The lowest vibration at Γ, at 43 cm⁻¹, is too near zero to tell whether the crystal would distort.", "The structure's symmetry forbids piezoelectricity.", "The remaining notes are on the crystal's structure and ground state.", "Its volume ends 5% smaller than in the measured structure from which it began. The calculation leaves out thermal and zero-point expansion."], "on_the_method": {"known_error": "In our tests against measurements, in r²SCAN, electronic permittivities of main-group and closed-shell compounds were typically 4% too high (65 crystals), and static ones under 20 were 4% off (85, mostly measured at room temperature), but no tested crystal was molecular or hydrogen-bonded."}}, "run_times": {"this_property": ["r²SCAN+rVV10 finite-difference Γ-point phonons with their ground state (56 atoms, 24 k-points): 11 min on 16 vCPUs (Intel Xeon).", "r²SCAN DFPT permittivity and Born charges with their ground state (56 atoms, 24 k-points, further k-points of its own for the field's response): 18 s on 16 vCPUs (Intel Xeon).", "Together these used 2.9 vCPU-hours."]}}